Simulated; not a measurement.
{"formula": "Sr2PtCu", "space_group": "Amm2", "property": "plasma frequency and Fermi velocity", "method": {"name": "r²SCAN", "program": "The DFT code and BoltzTraP2 26.3.1", "known_error": "In our tests on 28 metals, its plasma frequencies missed the measured ones by 13% in the median and were mostly too high, most of all in the magnets Fe and FeSn, at 1.7 and 2.6 times the measured."}, "notes": ["BoltzTraP2 interpolated the bands from 335 irreducible k-points. The sums over the Fermi surface are at 300 K, without spin–orbit coupling. The plasma frequency is Drude's, unscreened. All electrons are taken to have one mean free path λ, which isn't calculated. Correlations that make electrons heavier are left out."], "caution": "The crystal's structure or ground state is in some doubt; see the notes after the results.", "values": {"plasma_frequency_eV": 3.77, "rms_fermi_velocity_1e5_m_per_s": 5.91, "resistivity_times_mean_free_path_1e-16_ohm_m2": 21.9, "lowest_plasma_frequency_eV": 2.82, "highest_plasma_frequency_eV": 4.67, "resistivity_times_mean_free_path_along_best_axis_1e-16_ohm_m2": 14.9, "resistivity_times_mean_free_path_along_worst_axis_1e-16_ohm_m2": 38.6}, "structure": {"cell": {"a": 4.41, "b": 4.378, "c": 11.221}, "sites": [["Sr", "2a", 0, 0, 0], ["Sr", "2b", 0.5, 0, 0.2809], ["Pt", "2a", 0, 0, 0.7022], ["Cu", "2b", 0.5, 0, 0.5847]], "relaxed_in": "r²SCAN", "starting_structure": "a calculated one from the Alexandria database"}, "ground_state": {"method": "r²SCAN", "program": "dft", "energy_above_hull_meV_per_atom": 10, "magnetic_order": "none"}, "notes_on_the_results": {"notes": ["The plasma frequency is 4.67 eV along a, 3.60 along b and 2.82 along c, with a root mean square of 3.77. On their own k-mesh, these sums have 0.42 states per eV and atom at the Fermi level.", "The resistivity times λ is 14.9 × 10⁻¹⁶ Ω m² along a, 22.8 along b and 38.6 along c, with a harmonic mean of 21.9.", "The remaining notes are on the crystal's structure and ground state.", "Another structure of this formula, one from OQMD in space group P2_1/m, lies 8 meV per atom below the crystal."]}, "run_times": {"this_property": ["r²SCAN single point with band energies, 3 runs (4 atoms, 400 k-points): from 20 s (bands at 136 k-points) to 31 s (bands at 320 k-points) on 4 vCPUs (AMD EPYC), summing to 72 s.", "BoltzTraP2, band interpolation and Boltzmann transport, 2 runs (4 atoms, 2 bands): 4 s (136 irreducible k-points) and 5 s (335 irreducible k-points) on 4 vCPUs (AMD EPYC).", "Together these used 5.4 vCPU-minutes."]}}